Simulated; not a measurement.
{"material": "amorphous Si₀.₉Hf₀.₁O₂ on 4H-SiC", "family": "amorphous insulators on GaN and silicon carbide", "design": {"channel": "4H-SiC", "host": "Si", "guest": "Hf", "share": 0.1, "nitrogen": 0}, "what": "one periodic stack of amorphous Si₀.₉Hf₀.₁O₂ and 4H-SiC(0001), with two interfaces", "formula": "Hf4C120H24O84Si152", "method": "Quenched from the melt with the learned potential PET-MAD, and partly relaxed in r²SCAN with the channel's inner planes held. The barriers use this stack's line-up, HSE06 edges for the channel, and dielectric-dependent PBE0 edges for the vibrating glass. The channel is two mirrored halves, whose backs are capped with hydrogen and face each other across a gap.", "check_against_measurements": {"summary": "Barriers for holes were compared with 18 photoemission values from three groups, mostly of simple oxides on GaN. A change of insulator within one group's values was 0.63 eV off, against 1.03 eV for predicting no change, but among the metal oxides alone it was hardly better than predicting no change. Barriers for electrons failed the same check (1.6 eV off, no better than no change), and oxynitrides, the interface's own dipole and the other properties are unchecked.", "properties": {"barrier for holes": {"bar": "missed, with an error in a change of 0.63 eV, where 0.5 was allowed and predicting no change gives 1.03", "least_change_taken_as_resolved": "0.65 eV"}}, "failed": {"barrier for electrons": "an error in a change of 1.63 eV, against a bar of 0.50 and 1.60 for predicting no change"}}, "known_limit": "Against 12 measured cases on GaN and SiC, ten of this method's conduction edges were within about 0.8 eV, as often high as low. MgO's was about 3 eV too low, and that of an oxide of Al and Ti 1.5 eV too high. So a change in the barrier for electrons between insulators was no better than predicting none.", "caveats": ["By our own rule, a cell is partly crystallised if its cations' strongest Bragg peak is over half a perfect crystal's. Glassy ones have 0.15 to 0.4 of it, and some lie between.", "The hybrid's gaps of these glasses can miss those of real films by about 2 eV either way. Silica's is 9.9 eV against a measured 8.9 (Afanas'ev and Stesmans, 2000), and MgO's barriers on GaN are 2.3 eV for holes and 0.1 for electrons, against a measured 1.2 and 2.8 (Supardan and colleagues, 2019)."], "against_photoemission": "This very pair wasn't compared. In the check's SiO₂ on 4H-SiC, the insulator's conduction edge over the channel's valence edge is 0.13 eV above one group's measured value, and the barrier for holes is 0.88 eV above one group's measured value. This design may miss by another amount.", "quench_ps": 13.8, "partly_crystallised": false, "strongest_bragg_peak_of_the_cations": 0.264, "barriers_ev": {"electrons": 0.981, "holes": 5.014}, "r2scan_gap_at_one_k_point_ev": 0.109, "largest_force_left_ev_angstrom": 0.114, "structure_from_learned_potential": {"lattice_angstrom": [[9.228, 5.328, 0.0], [-9.228, 5.328, 0.0], [0.0, 0.0, 47.995]], "sites_fractional": [["Si", 0.0039, 0.5059, 0.5711], ["Si", 0.1705, 0.8361, 0.5703], ["Si", 0.9924, 0.9967, 0.5722], ["Si", 0.1769, 0.3447, 0.5732], ["Si", 0.3356, 0.6693, 0.5686], ["Si", 0.3289, 0.1603, 0.5732], ["Si", 0.5007, 0.5031, 0.5687], ["Si", 0.6646, 0.8343, 0.5677], ["Si", 0.5042, 0.0044, 0.5683], ["Si", 0.6669, 0.3338, 0.5696], ["Si", 0.8311, 0.6702, 0.5703], ["Si", 0.8337, 0.1689, 0.5696], ["C", 0.168, 0.6696, 0.5573], ["C", 0.3351, 0.0023, 0.5573], ["C", 0.1646, 0.1679, 0.5612], ["C", 0.3344, 0.5022, 0.5559], ["C", 0.4998, 0.8365, 0.5564], ["C", 0.4967, 0.3305, 0.5591], ["C", 0.6668, 0.6677, 0.5558], ["C", 0.8337, 0.003, 0.5569], ["C", 0.6699, 0.1708, 0.5557], ["C", 0.8342, 0.5031, 0.5588], ["C", 0.0015, 0.8355, 0.5582], ["C", 0.0047, 0.3372, 0.5596], ["Si", 0.1666, 0.667, 0.5182], ["Si", 0.3334, 0.0008, 0.5182], ["Si", 0.1663, 0.1671, 0.5197], ["Si", 0.3329, 0.4998, 0.5177], ["Si", 0.4998, 0.8337, 0.5175], ["Si", 0.4987, 0.3319, 0.5188], ["Si", 0.6667, 0.6666, 0.5175], ["Si", 0.834, 0.0008, 0.518], ["Si", 0.6673, 0.1674, 0.5174], ["Si", 0.8336, 0.5007, 0.5187], ["Si", 0.0003, 0.834, 0.5187], ["Si", 0.0015, 0.3342, 0.5191], ["C", 0.1667, 0.5, 0.5055], ["C", 0.3333, 0.8333, 0.5055], ["C", 0.1667, 1.0, 0.5055], ["C", 0.3333, 0.3333, 0.5055], ["C", 0.5, 0.6667, 0.5055], ["C", 0.5, 0.1667, 0.5055], ["C", 0.6667, 0.5, 0.5055], ["C", 0.8333, 0.8333, 0.5055], ["C", 0.6667, 1.0, 0.5055], ["C", 0.8333, 0.3333, 0.5055], ["C", 0.0, 0.6667, 0.5055], ["C", 0.0, 0.1667, 0.5055], ["Si", 0.1667, 0.5, 0.4661], ["Si", 0.3333, 0.8333, 0.4661], ["Si", 0.1667, 1.0, 0.4661], ["Si", 0.3333, 0.3333, 0.4661], ["Si", 0.5, 0.6667, 0.4661], ["Si", 0.5, 0.1667, 0.4661], ["Si", 0.6667, 0.5, 0.4661], ["Si", 0.8333, 0.8333, 0.4661], ["Si", 0.6667, 1.0, 0.4661], ["Si", 0.8333, 0.3333, 0.4661], ["Si", 0.0, 0.6667, 0.4661], ["Si", 0.0, 0.1667, 0.4661], ["C", 0.1667, 0.6667, 0.4529], ["C", 0.3333, 0.0, 0.4529], ["C", 0.1667, 0.1667, 0.4529], ["C", 0.3333, 0.5, 0.4529], ["C", 0.5, 0.8333, 0.4529], ["C", 0.5, 0.3333, 0.4529], ["C", 0.6667, 0.6667, 0.4529], ["C", 0.8333, 0.0, 0.4529], ["C", 0.6667, 0.1667, 0.4529], ["C", 0.8333, 0.5, 0.4529], ["C", 0.0, 0.8333, 0.4529], ["C", 0.0, 0.3333, 0.4529], ["Si", 0.1667, 0.6667, 0.4136], ["Si", 0.3333, 0.0, 0.4136], ["Si", 0.1667, 0.1667, 0.4136], ["Si", 0.3333, 0.5, 0.4136], ["Si", 0.5, 0.8333, 0.4136], ["Si", 0.5, 0.3333, 0.4136], ["Si", 0.6667, 0.6667, 0.4136], ["Si", 0.8333, 0.0, 0.4136], ["Si", 0.6667, 0.1667, 0.4136], ["Si", 0.8333, 0.5, 0.4136], ["Si", 0.0, 0.8333, 0.4136], ["Si", 0.0, 0.3333, 0.4136], ["C", 1.0, 0.5, 0.4006], ["C", 0.1667, 0.8333, 0.4006], ["C", 0.0, 0.0, 0.4006], ["C", 0.1667, 0.3333, 0.4006], ["C", 0.3333, 0.6667, 0.4006], ["C", 0.3333, 0.1667, 0.4006], ["C", 0.5, 0.5, 0.4006], ["C", 0.6667, 0.8333, 0.4006], ["C", 0.5, 1.0, 0.4006], ["C", 0.6667, 0.3333, 0.4006], ["C", 0.8333, 0.6667, 0.4006], ["C", 0.8333, 0.1667, 0.4006], ["Si", 1.0, 0.5, 0.3611], ["Si", 0.1667, 0.8333, 0.3611], ["Si", 0.0, 0.0, 0.3611], ["Si", 0.1667, 0.3333, 0.3611], ["Si", 0.3333, 0.6667, 0.3611], ["Si", 0.3333, 0.1667, 0.3611], ["Si", 0.5, 0.5, 0.3611], ["Si", 0.6667, 0.8333, 0.3611], ["Si", 0.5, 1.0, 0.3611], ["Si", 0.6667, 0.3333, 0.3611], ["Si", 0.8333, 0.6667, 0.3611], ["Si", 0.8333, 0.1667, 0.3611], ["C", 0.1667, 0.6667, 0.348], ["C", 0.3333, 0.0, 0.348], ["C", 0.1667, 0.1667, 0.348], ["C", 0.3333, 0.5, 0.348], ["C", 0.5, 0.8333, 0.348], ["C", 0.5, 0.3333, 0.348], ["C", 0.6667, 0.6667, 0.348], ["C", 0.8333, 0.0, 0.348], ["C", 0.6667, 0.1667, 0.348], ["C", 0.8333, 0.5, 0.348], ["C", 0.0, 0.8333, 0.348], ["C", 0.0, 0.3333, 0.348], ["H", 0.1667, 0.6667, 0.3257], ["H", 0.3333, 0.0, 0.3257], ["H", 0.1667, 0.1667, 0.3257], ["H", 0.3333, 0.5, 0.3257], ["H", 0.5, 0.8333, 0.3257], ["H", 0.5, 0.3333, 0.3257], ["H", 0.6667, 0.6667, 0.3257], ["H", 0.8333, 0.0, 0.3257], ["H", 0.6667, 0.1667, 0.3257], ["H", 0.8333, 0.5, 0.3257], ["H", 0.0, 0.8333, 0.3257], ["H", 0.0, 0.3333, 0.3257], ["Si", 0.0067, 0.5066, 0.9966], ["Si", 0.164, 0.8384, 0.9987], ["Si", 0.9967, 0.0001, 1.0], ["Si", 0.1635, 0.329, 0.997], ["Si", 0.3341, 0.6716, 0.9993], ["Si", 0.3386, 0.1711, 0.9999], ["Si", 0.4971, 0.5067, 0.9995], ["Si", 0.6689, 0.8355, 0.9984], ["Si", 0.4999, 0.9986, 0.0002], ["Si", 0.6642, 0.3424, 0.0004], ["Si", 0.8303, 0.6664, 0.0004], ["Si", 0.8257, 0.1714, 0.9979], ["C", 0.1667, 0.6722, 0.0123], ["C", 0.3338, 0.0017, 0.0125], ["C", 0.1673, 0.1662, 0.012], ["C", 0.3269, 0.4989, 0.012], ["C", 0.5024, 0.8347, 0.0131], ["C", 0.4983, 0.3396, 0.0138], ["C", 0.6648, 0.6687, 0.0134], ["C", 0.8324, 0.0062, 0.012], ["C", 0.6629, 0.1711, 0.0129], ["C", 0.8371, 0.502, 0.0122], ["C", 0.9975, 0.8352, 0.0132], ["C", 0.9986, 0.3345, 0.0104], ["Si", 0.1663, 0.6676, 0.0517], ["Si", 0.3333, 0.9999, 0.0521], ["Si", 0.1669, 0.1669, 0.0519], ["Si", 0.3317, 0.4993, 0.0517], ["Si", 0.5006, 0.8332, 0.0522], ["Si", 0.4997, 0.3347, 0.0526], ["Si", 0.666, 0.6671, 0.0523], ["Si", 0.8329, 0.0013, 0.0518], ["Si", 0.6664, 0.1676, 0.0522], ["Si", 0.8347, 0.5003, 0.0519], ["Si", 0.9997, 0.8336, 0.0523], ["Si", 0.9999, 0.3337, 0.0511], ["C", 0.1667, 0.5, 0.0655], ["C", 0.3333, 0.8333, 0.0655], ["C", 0.1667, 1.0, 0.0655], ["C", 0.3333, 0.3333, 0.0655], ["C", 0.5, 0.6667, 0.0655], ["C", 0.5, 0.1667, 0.0655], ["C", 0.6667, 0.5, 0.0655], ["C", 0.8333, 0.8333, 0.0655], ["C", 0.6667, 1.0, 0.0655], ["C", 0.8333, 0.3333, 0.0655], ["C", 0.0, 0.6667, 0.0655], ["C", 0.0, 0.1667, 0.0655], ["Si", 0.1667, 0.5, 0.1049], ["Si", 0.3333, 0.8333, 0.1049], ["Si", 0.1667, 1.0, 0.1049], ["Si", 0.3333, 0.3333, 0.1049], ["Si", 0.5, 0.6667, 0.1049], ["Si", 0.5, 0.1667, 0.1049], ["Si", 0.6667, 0.5, 0.1049], ["Si", 0.8333, 0.8333, 0.1049], ["Si", 0.6667, 1.0, 0.1049], ["Si", 0.8333, 0.3333, 0.1049], ["Si", 0.0, 0.6667, 0.1049], ["Si", 0.0, 0.1667, 0.1049], ["C", 0.1667, 0.6667, 0.1181], ["C", 0.3333, 0.0, 0.1181], ["C", 0.1667, 0.1667, 0.1181], ["C", 0.3333, 0.5, 0.1181], ["C", 0.5, 0.8333, 0.1181], ["C", 0.5, 0.3333, 0.1181], ["C", 0.6667, 0.6667, 0.1181], ["C", 0.8333, 0.0, 0.1181], ["C", 0.6667, 0.1667, 0.1181], ["C", 0.8333, 0.5, 0.1181], ["C", 0.0, 0.8333, 0.1181], ["C", 0.0, 0.3333, 0.1181], ["Si", 0.1667, 0.6667, 0.1574], ["Si", 0.3333, 0.0, 0.1574], ["Si", 0.1667, 0.1667, 0.1574], ["Si", 0.3333, 0.5, 0.1574], ["Si", 0.5, 0.8333, 0.1574], ["Si", 0.5, 0.3333, 0.1574], ["Si", 0.6667, 0.6667, 0.1574], ["Si", 0.8333, 0.0, 0.1574], ["Si", 0.6667, 0.1667, 0.1574], ["Si", 0.8333, 0.5, 0.1574], ["Si", 0.0, 0.8333, 0.1574], ["Si", 0.0, 0.3333, 0.1574], ["C", 1.0, 0.5, 0.1704], ["C", 0.1667, 0.8333, 0.1704], ["C", 0.0, 0.0, 0.1704], ["C", 0.1667, 0.3333, 0.1704], ["C", 0.3333, 0.6667, 0.1704], ["C", 0.3333, 0.1667, 0.1704], ["C", 0.5, 0.5, 0.1704], ["C", 0.6667, 0.8333, 0.1704], ["C", 0.5, 1.0, 0.1704], ["C", 0.6667, 0.3333, 0.1704], ["C", 0.8333, 0.6667, 0.1704], ["C", 0.8333, 0.1667, 0.1704], ["Si", 1.0, 0.5, 0.2098], ["Si", 0.1667, 0.8333, 0.2098], ["Si", 0.0, 0.0, 0.2098], ["Si", 0.1667, 0.3333, 0.2098], ["Si", 0.3333, 0.6667, 0.2098], ["Si", 0.3333, 0.1667, 0.2098], ["Si", 0.5, 0.5, 0.2098], ["Si", 0.6667, 0.8333, 0.2098], ["Si", 0.5, 1.0, 0.2098], ["Si", 0.6667, 0.3333, 0.2098], ["Si", 0.8333, 0.6667, 0.2098], ["Si", 0.8333, 0.1667, 0.2098], ["C", 0.1667, 0.6667, 0.223], ["C", 0.3333, 0.0, 0.223], ["C", 0.1667, 0.1667, 0.223], ["C", 0.3333, 0.5, 0.223], ["C", 0.5, 0.8333, 0.223], ["C", 0.5, 0.3333, 0.223], ["C", 0.6667, 0.6667, 0.223], ["C", 0.8333, 0.0, 0.223], ["C", 0.6667, 0.1667, 0.223], ["C", 0.8333, 0.5, 0.223], ["C", 0.0, 0.8333, 0.223], ["C", 0.0, 0.3333, 0.223], ["H", 0.1667, 0.6667, 0.2453], ["H", 0.3333, 0.0, 0.2453], ["H", 0.1667, 0.1667, 0.2453], ["H", 0.3333, 0.5, 0.2453], ["H", 0.5, 0.8333, 0.2453], ["H", 0.5, 0.3333, 0.2453], ["H", 0.6667, 0.6667, 0.2453], ["H", 0.8333, 0.0, 0.2453], ["H", 0.6667, 0.1667, 0.2453], ["H", 0.8333, 0.5, 0.2453], ["H", 0.0, 0.8333, 0.2453], ["H", 0.0, 0.3333, 0.2453], ["O", 0.9724, 0.7806, 0.9214], ["O", 0.8758, 0.3788, 0.6464], ["O", 0.0374, 0.472, 0.7044], ["Si", 0.7586, 0.3046, 0.6703], ["Hf", 0.5935, 0.1249, 0.7349], ["Si", 0.395, 0.314, 0.7487], ["O", 0.2817, 0.1429, 0.7553], ["O", 0.4179, 0.1226, 0.8024], ["Si", 0.4931, 0.658, 0.7743], ["O", 0.5226, 0.4949, 0.693], ["O", 0.1645, 0.889, 0.7845], ["O", 0.4194, 0.0064, 0.7552], ["Si", 0.6328, 0.4578, 0.7078], ["Si", 0.5109, 0.4657, 0.808], ["O", 0.1285, 0.2811, 0.8119], ["O", 0.3397, 0.681, 0.9662], ["O", 0.5277, 0.0254, 0.6023], ["Si", 0.8943, 0.771, 0.7231], ["O", 0.2132, 0.5629, 0.8204], ["O", 0.3606, 0.1835, 0.9657], ["O", 0.3209, 0.5246, 0.7753], ["O", 0.8376, 0.1343, 0.8186], ["O", 0.4447, 0.6064, 0.6469], ["O", 0.8231, 0.6627, 0.9672], ["Si", 0.5049, 0.9982, 0.6655], ["O", 0.7609, 0.6025, 0.7224], ["O", 0.5666, 0.1835, 0.9288], ["Hf", 0.089, 0.1336, 0.9355], ["Si", 0.7999, 0.82, 0.6174], ["Si", 0.0642, 0.7896, 0.6708], ["O", 0.6667, 0.3115, 0.6038], ["O", 0.9516, 0.9644, 0.6059], ["O", 0.1783, 0.7498, 0.6867], ["O", 0.4928, 0.5124, 0.6023], ["O", 0.1533, 0.2992, 0.9628], ["O", 0.7946, 0.1736, 0.9635], ["Si", 0.4701, 0.5181, 0.9319], ["Si", 0.2503, 0.9781, 0.6272], ["Si", 0.3694, 0.5385, 0.6175], ["O", 0.5981, 0.3943, 0.8223], ["O", 0.9784, 0.224, 0.9026], ["O", 0.9896, 0.9945, 0.9653], ["Si", 0.5809, 0.2399, 0.8131], ["O", 0.3148, 0.5931, 0.7012], ["Hf", 0.7966, 0.7759, 0.9382], ["O", 0.0707, 0.506, 0.9004], ["O", 0.6376, 0.1749, 0.8368], ["O", 0.9468, 0.0923, 0.7743], ["O", 0.0329, 0.5183, 0.963], ["O", 0.1648, 0.3845, 0.8631], ["O", 0.7158, 0.0392, 0.7418], ["O", 0.5136, 0.0464, 0.697], ["O", 0.9114, 0.5715, 0.7793], ["Si", 0.4568, 0.582, 0.7131], ["O", 0.6704, 0.831, 0.6012], ["O", 0.1749, 0.6639, 0.7694], ["O", 0.4461, 0.773, 0.7873], ["Si", 0.9718, 0.2122, 0.798], ["O", 0.6194, 0.6425, 0.9178], ["O", 0.7392, 0.7928, 0.6487], ["O", 0.8899, 0.9757, 0.9137], ["O", 0.3088, 0.1243, 0.6074], ["O", 0.8025, 0.2302, 0.6944], ["Si", 0.6407, 0.1014, 0.9454], ["O", 0.899, 0.3261, 0.8598], ["Si", 0.0644, 0.7258, 0.7706], ["Si", 0.2768, 0.6346, 0.7904], ["Si", 0.8194, 0.0658, 0.9012], ["Si", 0.853, 0.3994, 0.7747], ["O", 0.8107, 0.1665, 0.6039], ["O", 0.6866, 0.2827, 0.7842], ["O", 0.5759, 0.7387, 0.6946], ["O", 0.9674, 0.3511, 0.7837], ["O", 0.9564, 0.8061, 0.6915], ["Si", 0.1809, 0.5958, 0.688], ["Si", 0.5057, 0.274, 0.946], ["O", 0.6928, 0.3966, 0.6828], ["O", 0.3472, 0.664, 0.6023], ["O", 0.1914, 0.0363, 0.9224], ["O", 0.5114, 0.996, 0.9661], ["O", 0.3498, 0.4063, 0.7296], ["Si", 0.0143, 0.5338, 0.638], ["O", 0.8164, 0.6865, 0.604], ["O", 0.1607, 0.8564, 0.9653], ["O", 0.5511, 0.8864, 0.6547], ["O", 0.2171, 0.3867, 0.607], ["O", 0.764, 0.047, 0.8689], ["O", 0.4631, 0.362, 0.9239], ["O", 0.1885, 0.8465, 0.6043], ["O", 0.0197, 0.7673, 0.7414], ["Si", 0.3148, 0.0369, 0.7759], ["O", 0.4917, 0.5152, 0.9658], ["O", 0.979, 0.203, 0.7257], ["O", 0.0199, 0.5245, 0.6047], ["O", 0.597, 0.6325, 0.7959], ["O", 0.6464, 0.356, 0.9668], ["Si", 0.0322, 0.371, 0.8825], ["O", 0.6805, 0.0372, 0.9184], ["Si", 0.8742, 0.0507, 0.7439], ["Si", 0.781, 0.1703, 0.8473], ["Si", 0.1386, 0.8647, 0.9313], ["O", 0.3762, 0.9866, 0.647], ["O", 0.2278, 0.7912, 0.919], ["Si", 0.6676, 0.1682, 0.615], ["O", 0.1257, 0.9329, 0.6506], ["O", 0.9794, 0.6561, 0.6488], ["O", 0.1547, 0.5487, 0.6544], ["O", 0.8281, 0.3475, 0.7406], ["O", 0.6876, 0.8392, 0.965], ["O", 0.8694, 0.9051, 0.732], ["O", 0.3875, 0.4496, 0.8292], ["Hf", 0.1984, 0.6053, 0.9346], ["Si", 0.5787, 0.7508, 0.662], ["O", 0.4641, 0.3792, 0.7783], ["Si", 0.2243, 0.4217, 0.8321], ["Si", 0.9295, 0.3184, 0.7181], ["O", 0.6426, 0.1606, 0.65], ["O", 0.5395, 0.6701, 0.7423], ["O", 0.5421, 0.3165, 0.73], ["O", 0.3293, 0.5226, 0.9212]]}, "structure_after_r2scan": {"lattice_angstrom": [[9.228, 5.328, 0.0], [-9.228, 5.328, 0.0], [0.0, 0.0, 47.995]], "sites_fractional": [["Si", 0.0039, 0.5023, 0.5715], ["Si", 0.1699, 0.8325, 0.5708], ["Si", 0.9925, 0.9938, 0.5728], ["Si", 0.1764, 0.3412, 0.5736], ["Si", 0.3359, 0.6667, 0.5695], ["Si", 0.3282, 0.1569, 0.5739], ["Si", 0.5014, 0.5004, 0.5692], ["Si", 0.6648, 0.8317, 0.5684], ["Si", 0.5031, 0.0006, 0.5687], ["Si", 0.6668, 0.3314, 0.5705], ["Si", 0.8316, 0.6674, 0.5708], ["Si", 0.8341, 0.1659, 0.57], ["C", 0.168, 0.6665, 0.5579], ["C", 0.3346, 0.9994, 0.5578], ["C", 0.1646, 0.1652, 0.5617], ["C", 0.3348, 0.4999, 0.5565], ["C", 0.4998, 0.8337, 0.5569], ["C", 0.4969, 0.3279, 0.5597], ["C", 0.6671, 0.6655, 0.5563], ["C", 0.8337, 0.0003, 0.5574], ["C", 0.6695, 0.1681, 0.5564], ["C", 0.8343, 0.5003, 0.5593], ["C", 0.0018, 0.8332, 0.5586], ["C", 0.0044, 0.3344, 0.5598], ["Si", 0.1667, 0.6666, 0.5184], ["Si", 0.3334, 0.0003, 0.5184], ["Si", 0.1661, 0.1664, 0.5198], ["Si", 0.333, 0.4996, 0.518], ["Si", 0.4998, 0.8332, 0.5178], ["Si", 0.4986, 0.3313, 0.519], ["Si", 0.6667, 0.6663, 0.5177], ["Si", 0.8339, 0.0004, 0.5182], ["Si", 0.6672, 0.167, 0.5177], ["Si", 0.8335, 0.5002, 0.5188], ["Si", 0.0003, 0.8335, 0.5188], ["Si", 0.0015, 0.3336, 0.5191], ["C", 0.1667, 0.5, 0.5055], ["C", 0.3333, 0.8333, 0.5055], ["C", 0.1667, 1.0, 0.5055], ["C", 0.3333, 0.3333, 0.5055], ["C", 0.5, 0.6667, 0.5055], ["C", 0.5, 0.1667, 0.5055], ["C", 0.6667, 0.5, 0.5055], ["C", 0.8333, 0.8333, 0.5055], ["C", 0.6667, 1.0, 0.5055], ["C", 0.8333, 0.3333, 0.5055], ["C", 0.0, 0.6667, 0.5055], ["C", 0.0, 0.1667, 0.5055], ["Si", 0.1667, 0.5, 0.4661], ["Si", 0.3333, 0.8333, 0.4661], ["Si", 0.1667, 1.0, 0.4661], ["Si", 0.3333, 0.3333, 0.4661], ["Si", 0.5, 0.6667, 0.4661], ["Si", 0.5, 0.1667, 0.4661], ["Si", 0.6667, 0.5, 0.4661], ["Si", 0.8333, 0.8333, 0.4661], ["Si", 0.6667, 1.0, 0.4661], ["Si", 0.8333, 0.3333, 0.4661], ["Si", 0.0, 0.6667, 0.4661], ["Si", 0.0, 0.1667, 0.4661], ["C", 0.1667, 0.6667, 0.4529], ["C", 0.3333, 0.0, 0.4529], ["C", 0.1667, 0.1667, 0.4529], ["C", 0.3333, 0.5, 0.4529], ["C", 0.5, 0.8333, 0.4529], ["C", 0.5, 0.3333, 0.4529], ["C", 0.6667, 0.6667, 0.4529], ["C", 0.8333, 0.0, 0.4529], ["C", 0.6667, 0.1667, 0.4529], ["C", 0.8333, 0.5, 0.4529], ["C", 0.0, 0.8333, 0.4529], ["C", 0.0, 0.3333, 0.4529], ["Si", 0.1667, 0.6667, 0.4136], ["Si", 0.3333, 0.0, 0.4136], ["Si", 0.1667, 0.1667, 0.4136], ["Si", 0.3333, 0.5, 0.4136], ["Si", 0.5, 0.8333, 0.4136], ["Si", 0.5, 0.3333, 0.4136], ["Si", 0.6667, 0.6667, 0.4136], ["Si", 0.8333, 0.0, 0.4136], ["Si", 0.6667, 0.1667, 0.4136], ["Si", 0.8333, 0.5, 0.4136], ["Si", 0.0, 0.8333, 0.4136], ["Si", 0.0, 0.3333, 0.4136], ["C", 1.0, 0.5, 0.4006], ["C", 0.1667, 0.8333, 0.4006], ["C", 0.0, 0.0, 0.4006], ["C", 0.1667, 0.3333, 0.4006], ["C", 0.3333, 0.6667, 0.4006], ["C", 0.3333, 0.1667, 0.4006], ["C", 0.5, 0.5, 0.4006], ["C", 0.6667, 0.8333, 0.4006], ["C", 0.5, 1.0, 0.4006], ["C", 0.6667, 0.3333, 0.4006], ["C", 0.8333, 0.6667, 0.4006], ["C", 0.8333, 0.1667, 0.4006], ["Si", 1.0, 0.5, 0.3611], ["Si", 0.1667, 0.8333, 0.3611], ["Si", 0.0, 0.0, 0.3611], ["Si", 0.1667, 0.3333, 0.3611], ["Si", 0.3333, 0.6667, 0.3611], ["Si", 0.3333, 0.1667, 0.3611], ["Si", 0.5, 0.5, 0.3611], ["Si", 0.6667, 0.8333, 0.3611], ["Si", 0.5, 1.0, 0.3611], ["Si", 0.6667, 0.3333, 0.3611], ["Si", 0.8333, 0.6667, 0.3611], ["Si", 0.8333, 0.1667, 0.3611], ["C", 0.1667, 0.6667, 0.348], ["C", 0.3333, 0.0, 0.348], ["C", 0.1667, 0.1667, 0.348], ["C", 0.3333, 0.5, 0.348], ["C", 0.5, 0.8333, 0.348], ["C", 0.5, 0.3333, 0.348], ["C", 0.6667, 0.6667, 0.348], ["C", 0.8333, 0.0, 0.348], ["C", 0.6667, 0.1667, 0.348], ["C", 0.8333, 0.5, 0.348], ["C", 0.0, 0.8333, 0.348], ["C", 0.0, 0.3333, 0.348], ["H", 0.1667, 0.6667, 0.3257], ["H", 0.3333, 0.0, 0.3257], ["H", 0.1667, 0.1667, 0.3257], ["H", 0.3333, 0.5, 0.3257], ["H", 0.5, 0.8333, 0.3257], ["H", 0.5, 0.3333, 0.3257], ["H", 0.6667, 0.6667, 0.3257], ["H", 0.8333, 0.0, 0.3257], ["H", 0.6667, 0.1667, 0.3257], ["H", 0.8333, 0.5, 0.3257], ["H", 0.0, 0.8333, 0.3257], ["H", 0.0, 0.3333, 0.3257], ["Si", 0.0064, 0.5033, 0.9975], ["Si", 0.1639, 0.8354, 0.9997], ["Si", 0.9971, 0.9977, 0.0008], ["Si", 0.163, 0.3258, 0.9979], ["Si", 0.3333, 0.6688, 0.9999], ["Si", 0.3389, 0.1681, 0.0008], ["Si", 0.4963, 0.5029, 0.0003], ["Si", 0.6691, 0.8327, 0.9993], ["Si", 0.4998, 0.9962, 0.0012], ["Si", 0.6637, 0.3386, 0.0012], ["Si", 0.8299, 0.6634, 0.0013], ["Si", 0.8255, 0.1685, 0.9989], ["C", 0.1664, 0.6696, 0.0128], ["C", 0.3335, 0.9989, 0.013], ["C", 0.1676, 0.1637, 0.0125], ["C", 0.3268, 0.4968, 0.0123], ["C", 0.5019, 0.8318, 0.0134], ["C", 0.4982, 0.3372, 0.0142], ["C", 0.664, 0.6656, 0.0139], ["C", 0.8325, 0.004, 0.0125], ["C", 0.6627, 0.1687, 0.0134], ["C", 0.8366, 0.499, 0.0126], ["C", 0.9971, 0.8324, 0.0136], ["C", 0.9982, 0.3317, 0.011], ["Si", 0.1663, 0.6671, 0.0519], ["Si", 0.3333, 0.9995, 0.0523], ["Si", 0.167, 0.1664, 0.0521], ["Si", 0.3316, 0.4989, 0.0518], ["Si", 0.5005, 0.8327, 0.0523], ["Si", 0.4996, 0.3343, 0.0528], ["Si", 0.6658, 0.6665, 0.0525], ["Si", 0.833, 0.001, 0.052], ["Si", 0.6662, 0.1672, 0.0524], ["Si", 0.8346, 0.4997, 0.052], ["Si", 0.9996, 0.8331, 0.0525], ["Si", 0.9998, 0.3331, 0.0513], ["C", 0.1667, 0.5, 0.0655], ["C", 0.3333, 0.8333, 0.0655], ["C", 0.1667, 1.0, 0.0655], ["C", 0.3333, 0.3333, 0.0655], ["C", 0.5, 0.6667, 0.0655], ["C", 0.5, 0.1667, 0.0655], ["C", 0.6667, 0.5, 0.0655], ["C", 0.8333, 0.8333, 0.0655], ["C", 0.6667, 1.0, 0.0655], ["C", 0.8333, 0.3333, 0.0655], ["C", 0.0, 0.6667, 0.0655], ["C", 0.0, 0.1667, 0.0655], ["Si", 0.1667, 0.5, 0.1049], ["Si", 0.3333, 0.8333, 0.1049], ["Si", 0.1667, 1.0, 0.1049], ["Si", 0.3333, 0.3333, 0.1049], ["Si", 0.5, 0.6667, 0.1049], ["Si", 0.5, 0.1667, 0.1049], ["Si", 0.6667, 0.5, 0.1049], ["Si", 0.8333, 0.8333, 0.1049], ["Si", 0.6667, 1.0, 0.1049], ["Si", 0.8333, 0.3333, 0.1049], ["Si", 0.0, 0.6667, 0.1049], ["Si", 0.0, 0.1667, 0.1049], ["C", 0.1667, 0.6667, 0.1181], ["C", 0.3333, 0.0, 0.1181], ["C", 0.1667, 0.1667, 0.1181], ["C", 0.3333, 0.5, 0.1181], ["C", 0.5, 0.8333, 0.1181], ["C", 0.5, 0.3333, 0.1181], ["C", 0.6667, 0.6667, 0.1181], ["C", 0.8333, 0.0, 0.1181], ["C", 0.6667, 0.1667, 0.1181], ["C", 0.8333, 0.5, 0.1181], ["C", 0.0, 0.8333, 0.1181], ["C", 0.0, 0.3333, 0.1181], ["Si", 0.1667, 0.6667, 0.1574], ["Si", 0.3333, 0.0, 0.1574], ["Si", 0.1667, 0.1667, 0.1574], ["Si", 0.3333, 0.5, 0.1574], ["Si", 0.5, 0.8333, 0.1574], ["Si", 0.5, 0.3333, 0.1574], ["Si", 0.6667, 0.6667, 0.1574], ["Si", 0.8333, 0.0, 0.1574], ["Si", 0.6667, 0.1667, 0.1574], ["Si", 0.8333, 0.5, 0.1574], ["Si", 0.0, 0.8333, 0.1574], ["Si", 0.0, 0.3333, 0.1574], ["C", 1.0, 0.5, 0.1704], ["C", 0.1667, 0.8333, 0.1704], ["C", 0.0, 0.0, 0.1704], ["C", 0.1667, 0.3333, 0.1704], ["C", 0.3333, 0.6667, 0.1704], ["C", 0.3333, 0.1667, 0.1704], ["C", 0.5, 0.5, 0.1704], ["C", 0.6667, 0.8333, 0.1704], ["C", 0.5, 1.0, 0.1704], ["C", 0.6667, 0.3333, 0.1704], ["C", 0.8333, 0.6667, 0.1704], ["C", 0.8333, 0.1667, 0.1704], ["Si", 1.0, 0.5, 0.2098], ["Si", 0.1667, 0.8333, 0.2098], ["Si", 0.0, 0.0, 0.2098], ["Si", 0.1667, 0.3333, 0.2098], ["Si", 0.3333, 0.6667, 0.2098], ["Si", 0.3333, 0.1667, 0.2098], ["Si", 0.5, 0.5, 0.2098], ["Si", 0.6667, 0.8333, 0.2098], ["Si", 0.5, 1.0, 0.2098], ["Si", 0.6667, 0.3333, 0.2098], ["Si", 0.8333, 0.6667, 0.2098], ["Si", 0.8333, 0.1667, 0.2098], ["C", 0.1667, 0.6667, 0.223], ["C", 0.3333, 0.0, 0.223], ["C", 0.1667, 0.1667, 0.223], ["C", 0.3333, 0.5, 0.223], ["C", 0.5, 0.8333, 0.223], ["C", 0.5, 0.3333, 0.223], ["C", 0.6667, 0.6667, 0.223], ["C", 0.8333, 0.0, 0.223], ["C", 0.6667, 0.1667, 0.223], ["C", 0.8333, 0.5, 0.223], ["C", 0.0, 0.8333, 0.223], ["C", 0.0, 0.3333, 0.223], ["H", 0.1667, 0.6667, 0.2453], ["H", 0.3333, 0.0, 0.2453], ["H", 0.1667, 0.1667, 0.2453], ["H", 0.3333, 0.5, 0.2453], ["H", 0.5, 0.8333, 0.2453], ["H", 0.5, 0.3333, 0.2453], ["H", 0.6667, 0.6667, 0.2453], ["H", 0.8333, 0.0, 0.2453], ["H", 0.6667, 0.1667, 0.2453], ["H", 0.8333, 0.5, 0.2453], ["H", 0.0, 0.8333, 0.2453], ["H", 0.0, 0.3333, 0.2453], ["O", 0.9725, 0.7729, 0.9228], ["O", 0.8827, 0.3651, 0.6479], ["O", 0.0396, 0.4559, 0.7055], ["Si", 0.7623, 0.2875, 0.6707], ["Hf", 0.599, 0.1085, 0.7347], ["Si", 0.3963, 0.2932, 0.7488], ["O", 0.2836, 0.1223, 0.7558], ["O", 0.4162, 0.1009, 0.8032], ["Si", 0.4939, 0.6364, 0.7746], ["O", 0.5236, 0.4753, 0.6938], ["O", 0.1697, 0.867, 0.785], ["O", 0.4288, 0.9921, 0.7561], ["Si", 0.6352, 0.4402, 0.7084], ["Si", 0.5078, 0.4427, 0.8084], ["O", 0.1233, 0.258, 0.8135], ["O", 0.3361, 0.6761, 0.9666], ["O", 0.5259, 0.0191, 0.603], ["Si", 0.8948, 0.7521, 0.7236], ["O", 0.2124, 0.5425, 0.8206], ["O", 0.3629, 0.1784, 0.9666], ["O", 0.3222, 0.5019, 0.776], ["O", 0.8341, 0.11, 0.8191], ["O", 0.4412, 0.5935, 0.6477], ["O", 0.8202, 0.6569, 0.9681], ["Si", 0.5048, 0.9876, 0.6653], ["O", 0.7606, 0.5837, 0.7239], ["O", 0.5685, 0.1764, 0.9293], ["Hf", 0.0924, 0.1281, 0.9365], ["Si", 0.8011, 0.8155, 0.6176], ["Si", 0.0675, 0.7759, 0.6713], ["O", 0.6667, 0.3074, 0.605], ["O", 0.9529, 0.9608, 0.6069], ["O", 0.1793, 0.7347, 0.6883], ["O", 0.4939, 0.5083, 0.603], ["O", 0.1511, 0.2917, 0.9639], ["O", 0.7942, 0.1693, 0.9645], ["Si", 0.4686, 0.5087, 0.9327], ["Si", 0.2501, 0.971, 0.6274], ["Si", 0.3687, 0.5318, 0.6176], ["O", 0.5943, 0.3719, 0.8233], ["O", 0.9726, 0.2173, 0.9033], ["O", 0.9925, 0.9912, 0.9661], ["Si", 0.5796, 0.2193, 0.8135], ["O", 0.3143, 0.5767, 0.703], ["Hf", 0.7966, 0.7698, 0.9392], ["O", 0.0684, 0.4977, 0.9], ["O", 0.6353, 0.1544, 0.8373], ["O", 0.9467, 0.0706, 0.7751], ["O", 0.0343, 0.5132, 0.9639], ["O", 0.1651, 0.3703, 0.8641], ["O", 0.7177, 0.0209, 0.743], ["O", 0.5144, 0.0331, 0.6971], ["O", 0.9151, 0.5521, 0.7803], ["Si", 0.458, 0.564, 0.7131], ["O", 0.671, 0.8279, 0.6023], ["O", 0.1763, 0.6418, 0.7696], ["O", 0.4467, 0.7496, 0.7883], ["Si", 0.9689, 0.1897, 0.7986], ["O", 0.6178, 0.6362, 0.9192], ["O", 0.7407, 0.7845, 0.6492], ["O", 0.8928, 0.9709, 0.9152], ["O", 0.3068, 0.1187, 0.6086], ["O", 0.8031, 0.2103, 0.695], ["Si", 0.6415, 0.0947, 0.9462], ["O", 0.8984, 0.3103, 0.859], ["Si", 0.0673, 0.705, 0.7707], ["Si", 0.277, 0.6118, 0.7906], ["Si", 0.8191, 0.0564, 0.9022], ["Si", 0.8533, 0.3795, 0.7751], ["O", 0.8116, 0.162, 0.6047], ["O", 0.6876, 0.265, 0.785], ["O", 0.5764, 0.7195, 0.6947], ["O", 0.9652, 0.3295, 0.7848], ["O", 0.9587, 0.7882, 0.6925], ["Si", 0.1825, 0.5805, 0.6886], ["Si", 0.5067, 0.2658, 0.9465], ["O", 0.6988, 0.379, 0.6844], ["O", 0.3483, 0.66, 0.6034], ["O", 0.1939, 0.0293, 0.9241], ["O", 0.5128, 0.9926, 0.9672], ["O", 0.3516, 0.3877, 0.7303], ["Si", 0.017, 0.5203, 0.6384], ["O", 0.8174, 0.6819, 0.6048], ["O", 0.1595, 0.8503, 0.9663], ["O", 0.5495, 0.8732, 0.6561], ["O", 0.2164, 0.3811, 0.6077], ["O", 0.7615, 0.0319, 0.87], ["O", 0.4635, 0.3542, 0.9247], ["O", 0.1871, 0.8391, 0.605], ["O", 0.0187, 0.7477, 0.7423], ["Si", 0.3183, 0.0167, 0.7761], ["O", 0.4892, 0.508, 0.9666], ["O", 0.9812, 0.1857, 0.7268], ["O", 0.0197, 0.5144, 0.6054], ["O", 0.5957, 0.6094, 0.7964], ["O", 0.6455, 0.3488, 0.9676], ["Si", 0.0299, 0.3613, 0.8825], ["O", 0.6808, 0.0258, 0.9198], ["Si", 0.8761, 0.0321, 0.7444], ["Si", 0.7803, 0.1517, 0.8476], ["Si", 0.1393, 0.8573, 0.9323], ["O", 0.376, 0.9791, 0.6476], ["O", 0.2287, 0.7832, 0.9203], ["Si", 0.6672, 0.1622, 0.6146], ["O", 0.1283, 0.9216, 0.6521], ["O", 0.9815, 0.6405, 0.6501], ["O", 0.1565, 0.5345, 0.6553], ["O", 0.8284, 0.3261, 0.7412], ["O", 0.6899, 0.8345, 0.966], ["O", 0.8702, 0.8846, 0.7334], ["O", 0.384, 0.4269, 0.8295], ["Hf", 0.1962, 0.5953, 0.9354], ["Si", 0.5783, 0.7374, 0.662], ["O", 0.4625, 0.3559, 0.7788], ["Si", 0.2216, 0.401, 0.8329], ["Si", 0.9316, 0.2999, 0.7182], ["O", 0.6446, 0.149, 0.6501], ["O", 0.5408, 0.6498, 0.7426], ["O", 0.5461, 0.2994, 0.7309], ["O", 0.3247, 0.5088, 0.9226]]}, "definitions": "The barrier for holes is the channel's valence edge less the insulator's, and that for electrons is the insulator's conduction edge less the channel's. By our own rule, the glass's valence edge passes over one filled level for every 20 anions, which in oxides usually puts it 0.2 to 0.7 eV under the highest, and with nitrogen can put it further. Its conduction edge passes over up to as many empty levels that are spread over fewer than ten atoms.", "run_times": ["r²SCAN and HSE06 on the channel's crystal (8 atoms): 8 s on 16 vCPUs (Intel Xeon).", "melt, quench and vibrations of the glass with PET-MAD, 6 runs (114 atoms): 2,569 to 2,647 s each on 4 vCPUs (AMD EPYC).", "r²SCAN relaxation of the glass in the DFT code, 6 runs (114 atoms): 123 to 323 s each on 16 vCPUs (AMD EPYC, Intel Xeon).", "levels of the glass in the DFT code, once with HSE06 and twice with dielectric-dependent PBE0, 6 runs (114 atoms): 223 to 369 s each on 16 vCPUs (AMD EPYC, Intel Xeon).", "melt and quench of the insulator on the channel with PET-MAD, 10 runs (288 atoms): 881 to 2,048 s each on 16 vCPUs (AMD EPYC, Intel Xeon).", "r²SCAN relaxation of the stack in the DFT code, 10 runs (384 atoms): 214 to 573 s each on 16 vCPUs (AMD EPYC, Intel Xeon)."]}